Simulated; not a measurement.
{"material": "Ti₅Sn₃ on InAlAs₂(001)", "family": "metallic compounds on III–V and II–VI semiconductors", "design": {"semiconductor": "InAlAs2", "face": "(001)", "contact": "Ti5Sn3"}, "name": "Ti₅Sn₃ on InAlAs₂(001)", "semiconductor": "InAlAs2", "semiconductor_face": "(001)", "contact": "Ti5Sn3", "contact_structure": "relaxed from COD 1541129", "contact_space_group": "P6_3/mcm", "spin": "none, so any magnetic order is left out", "terminating_element": null, "segregated_element": null, "method": "Periodic cells of alternating semiconductor and contact, each with two interfaces and its own orientation of the contact, which takes the strain. The learned potential PET-MAD chose each cell's endings and arrangement. Our DFT code then relaxed all but the semiconductor's middle in r²SCAN (PAW, 480 eV). A barrier joins r²SCAN's Fermi level to the bulk's HSE06 band edges through the electrostatic potential in that middle, with spin–orbit coupling in the valence edge. It and the interface energy are means of the cell's two interfaces. The interface energy is against the bulk semiconductor and the strained contact, whose strain energy is the learned potential's, at the chemical potentials given, which are in the middle of any range that is left free, and against the pure element for any added atoms. That with no reservoir has each cell at the potentials that favour it least, of those that the two crystals allow with the difference between the two mixed elements held as given. A relaxation has settled once its forces are under 0.12 eV/Å and the next step promises under 0.03 eV, or once they are under 0.35 eV/Å and two steps have gained under 0.03 eV.", "check_against_measurements": {"summary": "This method failed its comparison with measurements on such contacts. Against 47 published barriers of cleanly laid contacts on III–V crystals, nearly all pure metals and two on an antimony-covered face, it was 0.30 eV off (root mean square), and 0.19 eV too low on average. The difference between two contacts on one crystal was 0.22 eV off, which is worse than the 0.17 eV of predicting none, though the difference between two semiconductors under one metal did beat that. These compounds, the ordered alloys and interface energies are unchecked. So these values are this method's, and aren't known to be a real contact's.", "properties": {}}, "notes": ["arsenic's chemical potential is against its layers as r²SCAN relaxed them, which lie much further apart than in grey arsenic", "every interface is clean and at 0 K; the search lets the outer 3 to 4 Å of each crystal mix, which for a reactive metal can take up most or all of the contact, as that may be only 11 Å thick", "the search is short and can miss the lowest arrangement, and the barriers have no image lowering or band bending", "the k-mesh is shifted to leave out the zone's centre, so states at a band's very edge aren't sampled; a negative barrier means that the Fermi level lies in the band, and its size is rough", "VASP supplied the band edges' small steps from the k-mesh to the true extrema, and the spin–orbit shift", "the two mixed elements' chemical potentials differ as the energies of formation of InAs and AlAs do, or as nearly as the contact allows", "InAlAs₂ is an ordered crystal, which stands for the alloy with equal parts"], "caution": "Some of these results are doubtful; see the notes after them.", "electron_barrier_eV": 0.43, "hole_barrier_eV": 0.93, "hse06_band_gap_eV": 1.36, "interface_energy_J_per_m2": -0.01, "interface_energy_with_no_reservoir_J_per_m2": 0.49, "values_are": "means over the cells", "cells_without_a_result": 0, "barrier_standard_error_eV": 0.1, "barrier_standard_error_is": "from the 0.14 eV by which such a contact's cells usually scatter", "chemical_potentials_against_the_elements_eV": {"In": -0.37, "Al": -0.85, "As": -0.37, "Ti": -0.36, "Sn": -0.59}, "cells": [{"contact_face": "(10-11)", "contact_strains_percent": [3.4, -5.8], "area_angstrom2": 69.1, "formula": "Al15As36In16Sn15Ti30", "electron_barrier_eV": 0.48, "hole_barrier_eV": 0.88, "interface_energy_J_per_m2": 0.03, "k_mesh": [4, 4, 1], "largest_force_eV_per_angstrom": 0.094, "relaxation_settled": true, "thickest_mixed_layer_angstrom": 1.3, "contact_atoms": 45, "contact_atoms_over_3.6_angstrom_from_the_semiconductors": 22, "structure_from_the_learned_potential": {"lattice_angstrom": [[-8.311, 0.0, 0.0], [-4.156, -8.311, 0.0], [-0.959, -1.24, 36.282]], "species": ["Sn", "Ti", "Ti", "Ti", "Sn", "Ti", "Sn", "Ti", "Ti", "Sn", "Ti", "Ti", "As", "As", "As", "Ti", "As", "In", "In", "In", "As", "As", "As", "As", "In", "Al", "Al", "Al", "Al", "As", "As", "As", "As", "In", "In", "In", "In", "As", "As", "As", "As", "Al", "Al", "Al", "Al", "As", "As", "As", "As", "In", "In", "In", "In", "As", "As", "As", "As", "Al", "Al", "Al", "Al", "As", "As", "As", "As", "In", "In", "In", "In", "As", "As", "As", "As", "Al", "Al", "Al", "Ti", "As", "As", "Ti", "As", "As", "Ti", "Ti", "Ti", "Sn", "Ti", "Sn", "Ti", "Sn", "Ti", "Ti", "Sn", "Ti", "Ti", "Sn", "Ti", "Sn", "Ti", "Ti", "Sn", "Ti", "Sn", "Ti", "Ti", "Sn", "Ti", "Ti", "Sn", "Ti", "Ti", "Sn"], "cartesian_positions_angstrom": [[-10.963, -8.755, -15.55], [-8.515, -2.678, -15.491], [-5.298, -7.927, -15.008], [-3.365, -4.047, -14.858], [-5.96, -3.241, -14.454], [-4.389, -1.043, -14.118], [-7.549, -6.795, -13.784], [-10.421, -6.864, -13.523], [-8.574, -4.297, -13.285], [-1.892, -1.939, -13.221], [-5.128, -5.509, -13.028], [-7.392, -1.518, -12.881], [-4.362, -7.727, -12.546], [-2.726, -4.664, -12.281], [-9.468, -8.579, -11.784], [-4.44, -2.728, -11.978], [-6.688, -4.03, -11.559], [-10.208, -6.352, -10.243], [-6.122, -6.628, -10.266], [-2.172, -1.19, -10.324], [-8.594, -2.021, -8.53], [-4.109, -2.14, -8.666], [-8.185, -6.192, -8.618], [-4.043, -6.284, -8.664], [-6.419, -1.946, -9.824], [-8.325, -4.143, -7.241], [-4.117, -4.212, -7.292], [-8.316, -8.305, -7.293], [0.006, 0.037, -7.2], [-10.392, -4.163, -5.901], [-6.211, -4.151, -5.941], [-10.367, -8.318, -5.905], [-6.255, -8.298, -5.908], [-10.389, -6.233, -4.298], [-6.233, -6.233, -4.298], [-6.233, -2.078, -4.298], [-2.078, -2.078, -4.298], [-8.311, -6.233, -2.695], [-4.156, -6.233, -2.695], [-4.156, -2.078, -2.695], [-8.311, -2.078, -2.695], [-8.311, -4.156, -1.348], [-4.156, -4.156, -1.348], [-8.311, -8.311, -1.348], [0.0, 0.0, -1.348], [-10.389, -4.156, 0.0], [-6.233, -4.156, 0.0], [-10.389, -8.311, 0.0], [-6.233, -8.311, 0.0], [-10.389, -6.233, 1.603], [-6.233, -6.233, 1.603], [-6.233, -2.078, 1.603], [-2.078, -2.078, 1.603], [-8.311, -6.233, 3.206], [-4.156, -6.233, 3.206], [-4.156, -2.078, 3.206], [-8.311, -2.078, 3.206], [-8.311, -4.156, 4.554], [-4.156, -4.156, 4.554], [-8.311, -8.311, 4.554], [0.0, 0.0, 4.554], [-10.394, -4.134, 5.933], [-6.223, -4.18, 5.944], [-10.418, -8.377, 5.889], [-6.21, -8.253, 5.879], [-10.532, -6.292, 7.446], [-1.941, -1.981, 7.476], [-6.263, -2.111, 7.55], [-6.154, -6.245, 7.586], [-8.416, -6.311, 8.936], [-4.057, -2.145, 9.009], [-8.256, -1.881, 9.244], [-4.162, -6.402, 9.445], [-8.96, -4.118, 9.984], [-3.231, -4.179, 10.172], [-4.048, -0.06, 10.229], [-8.0, -0.116, 11.267], [-7.46, -4.674, 11.783], [-6.277, -8.243, 11.765], [-5.226, -5.788, 11.969], [-5.548, -0.683, 12.171], [-3.787, -3.695, 12.528], [-8.25, -7.01, 12.9], [-6.148, -2.901, 13.125], [-9.547, -4.203, 13.165], [-11.101, -6.549, 13.274], [-3.175, -1.542, 13.632], [-8.568, -1.701, 13.794], [-5.335, -7.433, 14.122], [-6.909, -5.242, 14.532], [-4.33, -4.478, 14.948], [-6.205, -0.573, 14.957], [-7.763, -8.012, 15.609], [-9.473, -5.797, 15.508], [-7.482, -3.168, 16.043], [-2.087, -3.223, 15.904], [-1.08, -0.717, 16.351], [-3.607, -6.857, 16.366], [-6.13, -6.012, 17.193], [-4.447, -2.196, 17.058], [-6.99, -1.232, 17.786], [-9.492, -7.373, 17.776], [-8.5, -4.862, 18.141], [-3.12, -4.884, 18.138], [-1.172, -2.349, 18.533], [-2.832, -0.178, 18.508], [-4.439, -7.527, 19.224], [-6.173, -3.7, 19.147], [-3.624, -2.916, 19.909], [-5.223, -0.718, 19.932], [-7.449, -6.528, 20.244], [-10.39, -6.513, 20.391]]}, "structure_relaxed_in_r2scan": {"lattice_angstrom": [[-8.311, 0.0, 0.0], [-4.156, -8.311, 0.0], [-0.939, -1.264, 36.235]], "species": ["Sn", "Ti", "Ti", "Ti", "Sn", "Ti", "Sn", "Ti", "Ti", "Sn", "Ti", "Ti", "As", "As", "As", "Ti", "As", "In", "In", "In", "As", "As", "As", "As", "In", "Al", "Al", "Al", "Al", "As", "As", "As", "As", "In", "In", "In", "In", "As", "As", "As", "As", "Al", "Al", "Al", "Al", "As", "As", "As", "As", "In", "In", "In", "In", "As", "As", "As", "As", "Al", "Al", "Al", "Al", "As", "As", "As", "As", "In", "In", "In", "In", "As", "As", "As", "As", "Al", "Al", "Al", "Ti", "As", "As", "Ti", "As", "As", "Ti", "Ti", "Ti", "Sn", "Ti", "Sn", "Ti", "Sn", "Ti", "Ti", "Sn", "Ti", "Ti", "Sn", "Ti", "Sn", "Ti", "Ti", "Sn", "Ti", "Sn", "Ti", "Ti", "Sn", "Ti", "Ti", "Sn", "Ti", "Ti", "Sn"], "cartesian_positions_angstrom": [[-10.967, -8.747, -15.519], [-8.513, -2.661, -15.459], [-5.298, -7.94, -14.943], [-3.347, -4.024, -14.795], [-5.945, -3.245, -14.408], [-4.373, -1.031, -14.092], [-7.548, -6.806, -13.736], [-10.416, -6.825, -13.559], [-8.58, -4.29, -13.291], [-1.867, -1.938, -13.193], [-5.168, -5.515, -12.985], [-7.363, -1.503, -12.86], [-4.318, -7.723, -12.493], [-2.762, -4.659, -12.26], [-9.453, -8.536, -11.781], [-4.461, -2.714, -11.931], [-6.719, -3.959, -11.564], [-10.235, -6.36, -10.244], [-6.142, -6.606, -10.351], [-2.1, -1.15, -10.314], [-8.602, -2.042, -8.488], [-4.098, -2.168, -8.716], [-8.185, -6.195, -8.632], [-4.077, -6.288, -8.666], [-6.448, -1.908, -9.829], [-8.317, -4.169, -7.233], [-4.12, -4.219, -7.307], [-8.309, -8.325, -7.326], [0.005, 0.034, -7.197], [-10.394, -4.162, -5.891], [-6.207, -4.158, -5.928], [-10.357, -8.322, -5.904], [-6.261, -8.3, -5.898], [-10.389, -6.233, -4.298], [-6.233, -6.233, -4.298], [-6.233, -2.078, -4.298], [-2.078, -2.078, -4.298], [-8.311, -6.233, -2.695], [-4.156, -6.233, -2.695], [-4.156, -2.078, -2.695], [-8.311, -2.078, -2.695], [-8.311, -4.156, -1.348], [-4.156, -4.156, -1.348], [-8.311, -8.311, -1.348], [0.0, 0.0, -1.348], [-10.389, -4.156, 0.0], [-6.233, -4.156, 0.0], [-10.389, -8.311, 0.0], [-6.233, -8.311, 0.0], [-10.389, -6.233, 1.603], [-6.233, -6.233, 1.603], [-6.233, -2.078, 1.603], [-2.078, -2.078, 1.603], [-8.311, -6.233, 3.206], [-4.156, -6.233, 3.206], [-4.156, -2.078, 3.206], [-8.311, -2.078, 3.206], [-8.311, -4.156, 4.554], [-4.156, -4.156, 4.554], [-8.311, -8.311, 4.554], [0.0, 0.0, 4.554], [-10.394, -4.136, 5.933], [-6.222, -4.18, 5.938], [-10.416, -8.386, 5.875], [-6.214, -8.24, 5.872], [-10.54, -6.313, 7.439], [-1.946, -1.966, 7.467], [-6.279, -2.112, 7.553], [-6.148, -6.24, 7.6], [-8.414, -6.331, 8.922], [-4.074, -2.122, 8.993], [-8.28, -1.876, 9.216], [-4.147, -6.409, 9.421], [-8.984, -4.127, 9.943], [-3.267, -4.162, 10.142], [-4.041, -0.063, 10.275], [-7.994, -0.072, 11.278], [-7.497, -4.676, 11.765], [-6.27, -8.273, 11.838], [-5.249, -5.795, 11.99], [-5.551, -0.696, 12.21], [-3.768, -3.705, 12.532], [-8.29, -6.973, 12.877], [-6.161, -2.925, 13.122], [-9.514, -4.17, 13.271], [-11.093, -6.485, 13.256], [-3.138, -1.579, 13.674], [-8.536, -1.673, 13.811], [-5.288, -7.423, 14.155], [-6.907, -5.248, 14.502], [-4.332, -4.497, 14.983], [-6.221, -0.529, 14.946], [-7.771, -8.002, 15.589], [-9.469, -5.798, 15.51], [-7.47, -3.212, 16.062], [-2.081, -3.222, 15.925], [-1.088, -0.712, 16.354], [-3.61, -6.86, 16.393], [-6.141, -5.99, 17.185], [-4.433, -2.18, 17.045], [-6.971, -1.239, 17.768], [-9.474, -7.384, 17.754], [-8.526, -4.86, 18.142], [-3.132, -4.874, 18.133], [-1.157, -2.334, 18.541], [-2.82, -0.177, 18.511], [-4.442, -7.544, 19.237], [-6.174, -3.73, 19.124], [-3.627, -2.919, 19.902], [-5.229, -0.714, 19.914], [-7.46, -6.51, 20.225], [-10.383, -6.512, 20.355]]}}, {"contact_face": "(11-21)", "contact_strains_percent": [-2.7, -5.6], "area_angstrom2": 86.3, "formula": "Al20As46In20Sn18Ti41", "electron_barrier_eV": 0.39, "hole_barrier_eV": 0.97, "interface_energy_J_per_m2": -0.04, "rough_electron_barriers_at_the_semiconductors_upper_and_lower_faces_from_the_field_in_its_middle_eV": [0.57, 0.22], "depth_of_the_deepest_atom_whose_bonding_differs_from_the_bulks_angstrom": 4.8, "k_mesh": [4, 4, 1], "largest_force_eV_per_angstrom": 0.119, "relaxation_settled": true, "thickest_mixed_layer_angstrom": 4.1, "contact_atoms": 59, "contact_atoms_over_3.6_angstrom_from_the_semiconductors": 23, "structure_from_the_learned_potential": {"lattice_angstrom": [[4.156, 8.311, 0.0], [-8.311, 4.156, 0.0], [0.622, 2.32, 36.842]], "species": ["Sn", "Sn", "Sn", "Ti", "Ti", "Sn", "Sn", "Sn", "Ti", "Ti", "Ti", "Ti", "As", "Ti", "Ti", "Ti", "Ti", "As", "As", "As", "Ti", "As", "In", "In", "In", "In", "In", "As", "Ti", "As", "As", "As", "As", "Al", "Al", "Al", "Al", "Al", "As", "As", "As", "As", "As", "In", "In", "In", "In", "In", "As", "As", "As", "As", "As", "Al", "Al", "Al", "Al", "Al", "As", "As", "As", "As", "As", "In", "In", "In", "In", "In", "As", "As", "As", "As", "As", "Al", "Al", "Al", "Al", "Al", "As", "As", "As", "As", "As", "In", "In", "In", "In", "In", "As", "As", "As", "As", "As", "Al", "Al", "Al", "Al", "Al", "As", "As", "Ti", "As", "As", "As", "Ti", "Ti", "Ti", "Ti", "Ti", "Ti", "As", "Ti", "Ti", "Sn", "Sn", "Sn", "Ti", "Ti", "Sn", "Sn", "Sn", "Ti", "Ti", "Ti", "Ti", "Ti", "Ti", "Ti", "Ti", "Sn", "Sn", "Sn", "Ti", "Ti", "Sn", "Sn", "Sn", "Ti", "Ti", "Ti", "Ti", "Ti", "Ti", "Ti", "Ti"], "cartesian_positions_angstrom": [[1.812, 7.582, -15.527], [-5.649, 5.085, -15.488], [-3.088, 9.797, -15.205], [-0.529, 8.84, -15.091], [-4.541, 7.497, -15.052], [-1.997, 6.458, -14.87], [-3.596, 3.111, -14.616], [1.352, 4.65, -14.601], [-1.098, 3.844, -14.35], [-5.061, 10.258, -13.279], [-1.951, 1.136, -13.348], [-1.824, 11.281, -13.252], [-3.993, 12.425, -13.174], [0.22, 6.897, -13.254], [-6.887, 6.223, -13.146], [-3.984, 5.502, -13.067], [-2.513, 8.302, -12.803], [-0.178, 9.293, -12.523], [-4.957, 7.832, -12.439], [-0.9, 3.073, -11.982], [0.97, 4.669, -11.769], [-5.475, 4.507, -11.242], [2.169, 6.98, -10.536], [-2.147, 6.646, -10.485], [-2.347, 9.9, -10.531], [-2.027, 1.476, -10.07], [-6.298, 7.017, -9.968], [0.015, 6.17, -8.901], [-6.185, 4.121, -8.859], [-4.135, 10.582, -8.628], [-0.136, 10.445, -8.731], [-4.101, 6.277, -8.577], [0.046, 1.905, -8.407], [-4.0, 4.17, -7.235], [-4.128, 8.398, -7.256], [-0.096, -0.049, -6.994], [0.075, 4.184, -7.342], [-0.086, 8.27, -7.432], [-6.169, 4.145, -5.916], [-6.211, 8.336, -5.927], [1.917, 8.298, -5.891], [-1.972, 4.157, -5.915], [-2.058, 8.313, -5.931], [-2.078, 10.389, -4.298], [-6.233, 6.233, -4.298], [2.078, 6.233, -4.298], [-2.078, 2.078, -4.298], [-2.078, 6.233, -4.298], [-4.156, 2.078, -2.695], [-4.156, 6.233, -2.695], [-4.156, 10.389, -2.695], [0.0, 2.078, -2.695], [0.0, 6.233, -2.695], [-4.156, 4.156, -1.348], [-4.156, 8.311, -1.348], [0.0, 0.0, -1.348], [0.0, 4.156, -1.348], [0.0, 8.311, -1.348], [-6.233, 4.156, 0.0], [-6.233, 8.311, 0.0], [2.078, 8.311, 0.0], [-2.078, 4.156, 0.0], [-2.078, 8.311, 0.0], [-2.078, 10.389, 1.603], [-6.233, 6.233, 1.603], [2.078, 6.233, 1.603], [-2.078, 2.078, 1.603], [-2.078, 6.233, 1.603], [-4.156, 2.078, 3.206], [-4.156, 6.233, 3.206], [-4.156, 10.389, 3.206], [0.0, 2.078, 3.206], [0.0, 6.233, 3.206], [-4.156, 4.156, 4.554], [-4.156, 8.311, 4.554], [0.0, 0.0, 4.554], [0.0, 4.156, 4.554], [0.0, 8.311, 4.554], [-6.229, 4.072, 5.891], [-6.24, 8.344, 5.837], [2.07, 8.324, 5.927], [-2.076, 4.195, 5.934], [-2.071, 8.243, 5.957], [-6.13, 6.228, 7.331], [2.034, 6.21, 7.494], [-2.048, 2.117, 7.521], [-2.081, 10.318, 7.555], [-2.039, 6.197, 7.672], [0.18, 2.165, 8.963], [-4.125, 2.154, 9.11], [-4.234, 10.331, 9.115], [-4.246, 6.509, 9.105], [0.045, 6.043, 9.341], [-8.283, 4.199, 10.14], [0.342, 8.316, 10.231], [-4.759, 8.455, 10.664], [0.643, 3.898, 10.701], [-5.125, 5.838, 11.257], [-1.775, 1.104, 11.441], [-6.461, 3.525, 11.709], [-4.119, 2.512, 11.719], [-1.466, 8.486, 11.913], [-2.894, 4.848, 12.327], [1.981, 6.413, 12.446], [-0.535, 5.969, 12.583], [-6.198, 8.038, 12.977], [-3.375, 7.259, 13.092], [-1.286, 2.957, 13.149], [3.868, 7.971, 13.245], [0.847, 8.605, 13.267], [0.86, 1.817, 13.456], [-5.315, 4.812, 13.702], [-1.929, 10.279, 13.761], [-4.341, 9.524, 14.556], [-3.682, 2.714, 14.639], [-1.12, 7.606, 14.926], [-2.564, 5.262, 14.974], [1.543, 6.697, 15.035], [0.063, 4.448, 15.102], [-1.537, 0.816, 15.544], [-4.802, 6.699, 15.602], [-7.388, 6.001, 16.08], [-3.782, 11.251, 16.652], [-5.066, 3.893, 16.692], [2.322, 4.737, 16.743], [-1.918, 3.298, 16.714], [-0.006, 9.219, 16.897], [-2.838, 8.354, 16.921], [-0.518, 6.206, 17.396], [-3.056, 5.556, 17.835], [1.903, 7.205, 17.87], [0.333, 3.608, 18.301], [-1.204, 1.347, 18.42], [-5.37, 6.905, 18.456], [-6.918, 4.624, 18.569], [-3.526, 2.672, 18.936], [-4.325, 9.367, 18.974], [-1.88, 10.29, 19.45], [-2.436, 7.274, 19.89], [0.45, 8.204, 19.99], [-4.633, 4.934, 20.078], [3.558, 7.67, 20.119], [1.387, 5.295, 20.155], [-1.532, 4.355, 20.148], [0.829, 2.281, 20.876]]}, "structure_relaxed_in_r2scan": {"lattice_angstrom": [[4.156, 8.311, 0.0], [-8.311, 4.156, 0.0], [0.589, 2.322, 36.797]], "species": ["Sn", "Sn", "Sn", "Ti", "Ti", "Sn", "Sn", "Sn", "Ti", "Ti", "Ti", "Ti", "As", "Ti", "Ti", "Ti", "Ti", "As", "As", "As", "Ti", "As", "In", "In", "In", "In", "In", "As", "Ti", "As", "As", "As", "As", "Al", "Al", "Al", "Al", "Al", "As", "As", "As", "As", "As", "In", "In", "In", "In", "In", "As", "As", "As", "As", "As", "Al", "Al", "Al", "Al", "Al", "As", "As", "As", "As", "As", "In", "In", "In", "In", "In", "As", "As", "As", "As", "As", "Al", "Al", "Al", "Al", "Al", "As", "As", "As", "As", "As", "In", "In", "In", "In", "In", "As", "As", "As", "As", "As", "Al", "Al", "Al", "Al", "Al", "As", "As", "Ti", "As", "As", "As", "Ti", "Ti", "Ti", "Ti", "Ti", "Ti", "As", "Ti", "Ti", "Sn", "Sn", "Sn", "Ti", "Ti", "Sn", "Sn", "Sn", "Ti", "Ti", "Ti", "Ti", "Ti", "Ti", "Ti", "Ti", "Sn", "Sn", "Sn", "Ti", "Ti", "Sn", "Sn", "Sn", "Ti", "Ti", "Ti", "Ti", "Ti", "Ti", "Ti", "Ti"], "cartesian_positions_angstrom": [[1.825, 7.58, -15.506], [-5.628, 5.09, -15.469], [-3.072, 9.817, -15.167], [-0.505, 8.861, -15.059], [-4.525, 7.515, -15.068], [-1.974, 6.462, -14.854], [-3.572, 3.117, -14.576], [1.374, 4.649, -14.586], [-1.066, 3.82, -14.374], [-5.064, 10.283, -13.25], [-1.939, 1.103, -13.385], [-1.786, 11.264, -13.195], [-3.965, 12.423, -13.086], [0.238, 6.877, -13.216], [-6.852, 6.208, -13.17], [-3.949, 5.538, -13.045], [-2.505, 8.277, -12.766], [-0.165, 9.262, -12.481], [-4.977, 7.843, -12.464], [-0.844, 3.049, -11.983], [1.007, 4.677, -11.752], [-5.366, 4.555, -11.238], [2.153, 6.986, -10.51], [-2.191, 6.633, -10.49], [-2.378, 9.816, -10.486], [-2.064, 1.481, -10.094], [-6.296, 7.049, -9.93], [-0.027, 6.189, -8.87], [-6.275, 4.183, -8.949], [-4.164, 10.55, -8.614], [-0.15, 10.457, -8.724], [-4.119, 6.233, -8.546], [0.021, 1.927, -8.413], [-4.02, 4.133, -7.208], [-4.148, 8.368, -7.247], [-0.078, -0.051, -7.005], [0.052, 4.195, -7.345], [-0.091, 8.286, -7.424], [-6.17, 4.151, -5.898], [-6.23, 8.335, -5.917], [1.926, 8.301, -5.89], [-1.976, 4.154, -5.898], [-2.072, 8.315, -5.919], [-2.078, 10.389, -4.298], [-6.233, 6.233, -4.298], [2.078, 6.233, -4.298], [-2.078, 2.078, -4.298], [-2.078, 6.233, -4.298], [-4.156, 2.078, -2.695], [-4.156, 6.233, -2.695], [-4.156, 10.389, -2.695], [0.0, 2.078, -2.695], [0.0, 6.233, -2.695], [-4.156, 4.156, -1.348], [-4.156, 8.311, -1.348], [0.0, 0.0, -1.348], [0.0, 4.156, -1.348], [0.0, 8.311, -1.348], [-6.233, 4.156, 0.0], [-6.233, 8.311, 0.0], [2.078, 8.311, 0.0], [-2.078, 4.156, 0.0], [-2.078, 8.311, 0.0], [-2.078, 10.389, 1.603], [-6.233, 6.233, 1.603], [2.078, 6.233, 1.603], [-2.078, 2.078, 1.603], [-2.078, 6.233, 1.603], [-4.156, 2.078, 3.206], [-4.156, 6.233, 3.206], [-4.156, 10.389, 3.206], [0.0, 2.078, 3.206], [0.0, 6.233, 3.206], [-4.156, 4.156, 4.554], [-4.156, 8.311, 4.554], [0.0, 0.0, 4.554], [0.0, 4.156, 4.554], [0.0, 8.311, 4.554], [-6.226, 4.089, 5.897], [-6.238, 8.342, 5.838], [2.074, 8.314, 5.915], [-2.078, 4.193, 5.928], [-2.076, 8.233, 5.944], [-6.122, 6.244, 7.369], [2.034, 6.205, 7.5], [-2.039, 2.104, 7.511], [-2.057, 10.312, 7.543], [-2.056, 6.19, 7.684], [0.163, 2.167, 8.974], [-4.112, 2.101, 9.087], [-4.21, 10.365, 9.094], [-4.242, 6.54, 9.14], [0.051, 6.016, 9.307], [-8.265, 4.201, 10.178], [0.348, 8.26, 10.256], [-4.647, 8.527, 10.717], [0.574, 3.877, 10.751], [-5.243, 5.956, 11.28], [-1.757, 1.169, 11.434], [-6.42, 3.539, 11.704], [-4.055, 2.461, 11.699], [-1.488, 8.488, 11.897], [-2.914, 4.845, 12.342], [1.992, 6.45, 12.374], [-0.552, 5.977, 12.579], [-6.205, 8.069, 13.001], [-3.37, 7.279, 13.096], [-1.309, 2.964, 13.169], [3.892, 7.985, 13.224], [0.83, 8.636, 13.241], [0.864, 1.846, 13.399], [-5.309, 4.812, 13.682], [-1.914, 10.268, 13.761], [-4.33, 9.548, 14.542], [-3.689, 2.743, 14.636], [-1.108, 7.601, 14.924], [-2.565, 5.264, 14.964], [1.548, 6.688, 14.963], [0.069, 4.44, 15.101], [-1.528, 0.798, 15.514], [-4.811, 6.7, 15.581], [-7.391, 5.975, 16.058], [-3.775, 11.259, 16.635], [-5.088, 3.92, 16.652], [2.318, 4.733, 16.711], [-1.904, 3.291, 16.685], [-0.004, 9.22, 16.874], [-2.835, 8.341, 16.909], [-0.52, 6.194, 17.409], [-3.056, 5.547, 17.832], [1.896, 7.208, 17.84], [0.334, 3.601, 18.295], [-1.212, 1.34, 18.393], [-5.36, 6.91, 18.44], [-6.918, 4.638, 18.561], [-3.534, 2.659, 18.907], [-4.316, 9.368, 18.929], [-1.886, 10.303, 19.453], [-2.446, 7.275, 19.868], [0.416, 8.187, 19.944], [-4.632, 4.938, 20.084], [3.553, 7.675, 20.094], [1.4, 5.3, 20.14], [-1.542, 4.344, 20.149], [0.801, 2.329, 20.874]]}}], "notes_on_the_results": {"notes": ["in cells 1 and 2 the two interfaces together are rich in the semiconductor's anions, as the search could choose among a face's endings and add atoms; a real contact with fewer to draw on could have another barrier", "in 1 of its 2 cells the two crystals have mixed, so the interface isn't abrupt: the barrier there is that of the mixed layer found, and not of the contact's own crystal and face, and the interface energy includes the heat of that reaction, as far as this thin cell and short search let it go", "the search could add or remove atoms at the chemical potentials given, as if from a reservoir, and the interface energy includes what that gained; had the two crystals been their only source, with pure elements left over or the alloy's proportions shifted, the same cells would give 0.49 J/m², or less if those elements reacted in turn", "along (001) this ordered alloy is a stack of pure planes, and the search tried only three of each face's four endings, so which parent compound's layer meets the contact, and a surplus of up to a plane, may come from that limit or from only a slight preference"]}, "run_times": ["structure search with the learned potential PET-MAD, 2 runs (112 to 145 atoms): 511 to 629 s each on 16 vCPUs (AMD EPYC).", "r²SCAN relaxation in our DFT code, 2 runs (112 to 145 atoms): 112 to 460 s each on 16 vCPUs (AMD EPYC, Intel Xeon).", "r²SCAN single point in our DFT code (112 atoms): 1,001 s on 16 vCPUs (AMD EPYC).", "r²SCAN single point in our DFT code (145 atoms): 130 s on 60 vCPUs (AMD EPYC)."]}